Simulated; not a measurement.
{"formula": "La2Th5O13", "space_group": "R3m", "property": "orbital make-up of the electronic states", "method": {"name": "r²SCAN, with Löwdin's projections of the states", "program": "our DFT code", "known_error": "In our tests on 61 crystals, our DFT code and VASP agreed within 0.05 eV on a centre and 1 point on a share nine times in ten, but another choice of orbitals often changes a share by 10 to 60% of itself, and typically moves a centre by 0.1 eV, or by 0.3 for an early metal's d and 0.7 for a metal's p."}, "notes": ["Our DFT code projects the states on free atoms' orbitals, made orthogonal by Löwdin's method, and our own script averages over energy, so counts and shares are approximate.", "A shell's centre is the mean energy of the middle 80% of its filled states, over all its element's atoms, and its marks are the means around their 10% and 90% points. Its count includes its share of the bonds, so a formally empty shell has one too.", "What a shell has below the lowest energy that is counted, as in the 2s bands of N, O and F, is left out, so its count can be short.", "Energies are from the valence-band top, and states are counted down to −12 eV. A shell may have gaps between its marks, so its centre is a mean and needn't be a level. Weight in a distant band can pull a mark far out, and the centre too.", "The shares of the highest filled and the lowest empty state are means over any states that are degenerate with them. Those within 0.3 eV can differ, since a flatter band nearby can outweigh that state.", "In reality the 5f states of Th are much changed by spin–orbit coupling and by correlation, which are left out, so their figures are only a rough guide.", "The d shells of La and Th are wide enough to take in part of the neighbours' states, so their weight in the filled states can be too high.", "The f shell of La is empty in the free atom, so its count is mixed in from other states, and its weight in the filled states depends much on the projection.", "The f shell of Th is empty in the free atom, so its count is mixed in from other states, and its weight in the filled states depends much on the projection.", "r²SCAN puts the empty f levels of La too low, so their share of the lowest empty states can be too high.", "These states are calculated without spin–orbit coupling, which would split Th 5f and Th 6d.", "The remaining notes are on the crystal's structure and ground state.", "The gap in r²SCAN is typically 20 to 30% too narrow, by our tests."], "caution": "Some of these results are doubtful; see the notes after them.", "values": {"filled_shells": {"La 5d": {"electrons_per_atom": 1.2, "centre_eV": -2.07, "lower_mark_eV": -3.2, "upper_mark_eV": -0.8}, "La 4f": {"electrons_per_atom": 0.2, "centre_eV": -1.17, "lower_mark_eV": -2.7, "upper_mark_eV": -0.3}, "Th 6d": {"electrons_per_atom": 1.3, "centre_eV": -2.7, "lower_mark_eV": -3.7, "upper_mark_eV": -1.3}, "Th 5f": {"electrons_per_atom": 0.6, "centre_eV": -1.43, "lower_mark_eV": -2.8, "upper_mark_eV": -0.5}, "O 2p": {"electrons_per_atom": 4.7, "centre_eV": -1.74, "lower_mark_eV": -3.3, "upper_mark_eV": -0.5}}, "shares_within_0.3_eV_of_the_valence_band_top_percent": {"O 2p": 88, "Th 5f": 4, "La 5d": 1, "La 4f": 1, "Th 6d": 1, "the rest": 5}, "shares_within_0.3_eV_of_the_conduction_band_bottom_percent": {"La 4f": 22, "La 5d": 16, "O 2p": 5, "the rest": 56}, "shares_of_the_highest_filled_state_percent": {"O 2p": 90, "Th 5f": 3, "La 4f": 1, "La 5d": 1, "Th 6d": 1, "the rest": 5}, "shares_of_the_lowest_empty_state_percent": {"La 4f": 21, "La 5d": 16, "O 2p": 4, "the rest": 60}}, "structure": {"cell": {"a": 3.965, "c": 68.776}, "sites": [["La", "3a", 0, 0, 0], ["La", "3a", 0, 0, 0.2812], ["Th", "3a", 0, 0, 0.1399], ["Th", "3a", 0, 0, 0.4262], ["Th", "3a", 0, 0, 0.567], ["Th", "3a", 0, 0, 0.7126], ["Th", "3a", 0, 0, 0.8536], ["O", "3a", 0, 0, 0.0351], ["O", "3a", 0, 0, 0.1053], ["O", "3a", 0, 0, 0.1758], ["O", "3a", 0, 0, 0.2454], ["O", "3a", 0, 0, 0.3135], ["O", "3a", 0, 0, 0.3916], ["O", "3a", 0, 0, 0.4621], ["O", "3a", 0, 0, 0.5327], ["O", "3a", 0, 0, 0.6061], ["O", "3a", 0, 0, 0.6777], ["O", "3a", 0, 0, 0.7485], ["O", "3a", 0, 0, 0.8189], ["O", "3a", 0, 0, 0.8892]], "relaxed_in": "r²SCAN", "starting_structure": "a calculated one from the Materials Project"}, "ground_state": {"method": "r²SCAN", "program": "our DFT code", "energy_above_hull_meV_per_atom": 33, "magnetic_order": "none"}, "notes_on_the_results": {"notes": ["The rest of the states lies in shells that aren't named, such as most elements' outer s, or in no orbital, as between the atoms. At the conduction-band bottom it is so large that the named shells are a poor description. Most metals' empty p shells aren't projected on, so their neighbours' counts and shares take in part of that weight."]}, "run_times": {"this_property": ["Our DFT code, r²SCAN single point with density of states (20 atoms, 7×7×7 k-mesh, 16×16×16 k-mesh for the density of states): 5.4 min on 16 vCPUs (Intel Xeon)."]}}